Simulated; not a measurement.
{"formula": "CaCu3Ir4O12", "space_group": "Im-3", "property": "orbital make-up of the electronic states", "method": {"name": "r²SCAN, with Löwdin's projections of the states", "program": "our DFT code", "known_error": "In our tests on 61 crystals, our DFT code and VASP agreed within 0.05 eV on a centre and 1 point on a share nine times in ten, but another choice of orbitals often changes a share by 10 to 60% of itself, and typically moves a centre by 0.1 eV, or by 0.3 for an early metal's d and 0.7 for a metal's p."}, "notes": ["Our DFT code projects the states on free atoms' orbitals, made orthogonal by Löwdin's method, and our own script averages over energy, so counts and shares are approximate.", "A shell's centre is the mean energy of the middle 80% of its filled states, over all its element's atoms, and its marks are the means around their 10% and 90% points. Its count includes its share of the bonds, so a formally empty shell has one too.", "What a shell has below the lowest energy that is counted, as in the 2s bands of N, O and F, is left out, so its count can be short.", "Energies are from the Fermi level, and states are counted down to −12 eV. A shell may have gaps between its marks, so its centre is a mean and needn't be a level. Weight in a distant band can pull a mark far out, and the centre too.", "Densities of states are of both spins, and are converged to about 5%, except beside narrow peaks and in dips. Those at the Fermi level are averaged over about 0.1 eV, so beside a steep edge they take in its tail.", "The rest of the states lies in shells that aren't named, such as most elements' outer s, or in no orbital, as between the atoms. Most metals' empty p shells aren't projected on, so their neighbours' counts and shares take in part of that weight.", "The empty d shell of Ca is projected on for the shares, and not for the counts.", "The d shell of Ca is wide enough to take in part of the neighbours' states, so its weight at the Fermi level can be too high.", "These states are calculated without spin–orbit coupling, which would split Ir 5d.", "The remaining notes are on the crystal's structure and ground state.", "r²SCAN binds monovalent Cu in oxides too weakly against divalent Cu and the metal, by about 0.1 eV for each Cu atom in our test against measurement. So it makes Cu₂O unstable against CuO and Cu, though the real one is stable.", "Without a U, r²SCAN can turn an insulating oxide or halide with moments into a metal.", "The magnetic orders were compared without spin–orbit coupling, which is strong on Ir, and can change which is lowest.", "r²SCAN can give a metal moments that are too large, or that the real one lacks, and can choose the wrong order."], "caution": "The crystal's structure or ground state is in some doubt; see the notes after the results.", "structure": {"cell": {"a": 7.458}, "sites": [["Ca", "2a", 0, 0, 0], ["Cu", "6b", 0, 0.5, 0.5], ["Ir", "8c", 0.25, 0.25, 0.25], ["O", "24g", 0, 0.1701, 0.3072]], "relaxed_in": "r²SCAN", "starting_structure": "a calculated one from the Materials Project"}, "values": {"filled_shells": {"Cu 3d": {"electrons_per_atom": 9.2, "centre_eV": -2.96, "lower_mark_eV": -5.8, "upper_mark_eV": -1.8}, "Ir 5d": {"electrons_per_atom": 6.8, "centre_eV": -3.63, "lower_mark_eV": -7.8, "upper_mark_eV": -0.4}, "O 2p": {"electrons_per_atom": 5.0, "centre_eV": -5.06, "lower_mark_eV": -7.8, "upper_mark_eV": -1.4}}, "states_at_the_fermi_level_per_eV_per_atom": 0.34, "mean_states_per_eV_per_atom_in_ranges_from_the_fermi_level": {"−1.5 to 0 eV": 0.56, "−0.3 to 0 eV": 0.75, "0 to 0.3 eV": 0.26, "0 to 1.5 eV": 0.23}, "shares_at_the_fermi_level_percent": {"Ir 5d": 43, "O 2p": 41, "Cu 3d": 12, "the rest": 4}, "states_at_the_fermi_level_per_eV_per_atom_of_its_element": {"Ca 3d": 0.012, "Cu 3d": 0.27, "Ir 5d": 0.72, "O 2p": 0.23}}, "ground_state": {"method": "r²SCAN", "program": "our DFT code", "energy_above_hull_meV_per_atom": 61, "magnetic_order": "ferrimagnetic", "kind_of_order_is_decided_in_this_method": false}, "notes_on_the_results": {"notes": ["Within 1.5 eV of the Fermi level the density of states, per eV and atom and averaged over about 0.1 eV, is highest (0.88) at −0.25 eV. It stays above half of that from −0.93 to −0.03 eV. Unaveraged, it is under 0.002, as in a gap or a very light band, from about +1.03 to +1.68 eV.", "The remaining notes are on the crystal's structure and ground state.", "The magnetic order is undecided, since the lowest states are too close to rank with confidence.", "Spin–orbit coupling takes the ground state's density of states at the Fermi level from 0.34 to 0.48 per eV per atom."]}, "run_times": {"this_property": ["Our DFT code, r²SCAN single point with density of states, 2 runs (20 atoms, 7×7×7 k-mesh, 13×13×13 k-mesh for the density of states, spin-polarised): 43 to 87 s each on 16 vCPUs (AMD EPYC).", "Of these, the runs added for the analysis of the shells (methods run: r²SCAN) used 23 vCPU-minutes.", "Of these, the runs added for the analysis of the Fermi level (methods run: r²SCAN) used 11 vCPU-minutes.", "A calculation may also rest on runs that weren't added for it."]}}